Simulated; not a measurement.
{"formula": "CoIr5", "space_group": "P-62m", "property": "magnetic moments under pressure", "method": {"name": "r²SCAN, from cells of slightly less and more volume with the shape and atoms relaxed, at 0 K", "program": "dft", "known_error": "In our tests of r²SCAN on three strongly magnetic metals, the net moment's fall with pressure was within 12% of the measured one in two of them, but three times too small in YFe₂, and in 29 crystals whose d ln m/d ln V was 1 or more, another meta-GGA found no magnetic order in half, and typically differed by a factor of two in the rest."}, "notes": ["The values leave out spin–orbit coupling.", "The remaining notes are on the crystal's structure and ground state.", "r²SCAN puts the magnetic metals Cr, Fe and Co too low in energy beside many of their compounds, so one that has been made can seem unstable, most of all where that element is among its competing phases.", "A non-collinear magnetic order, of which none was calculated, may be lower.", "r²SCAN can give a metal moments that are too large, or that the real one lacks, and can choose the wrong order."], "caution": "The crystal's structure or ground state is in some doubt; see the notes after the results.", "structure": {"cell": {"a": 4.688, "c": 4.347}, "sites": [["Co", "1a", 0, 0, 0], ["Ir", "2c", "1/3", "2/3", 0], ["Ir", "3g", 0.329, 0, 0.5]], "relaxed_in": "r²SCAN", "starting_structure": "a calculated one from the Alexandria database"}, "values": {"log_moment_slope_with_log_volume": 1.16, "hydrostatic_bulk_modulus_GPa": 338}, "ground_state": {"method": "r²SCAN", "program": "dft", "energy_above_hull_meV_per_atom": 66, "magnetic_order": "antiferromagnetic"}, "notes_on_the_results": {"notes": ["With 2% less and more volume (steps of 0.02 in ln V), and the shape and atoms relaxed, in the same magnetic order, the pressure changes by +7.10 and −6.42 GPa, which is a bulk modulus of 338 GPa. Each 1% of volume changes a by 0.34% and c by 0.32%.", "The integral of the spin density's size, which is 0.45 μB per atom, changes by −2.40% when squeezed and by +2.23% when stretched, so d ln m/d ln V is 1.16.", "The remaining notes are on the crystal's structure and ground state.", "Another structure of this formula, one from Alexandria in space group Cmmm, lies 51 meV per atom below the crystal."]}, "run_times": {"this_property": ["r²SCAN relaxation in a fixed cell, 6 runs (12 atoms, 540 k-points, spin-polarised): from 47 s (2 steps) to 75 s (4 steps) on 16 vCPUs (AMD EPYC), summing to 5.7 min."]}}